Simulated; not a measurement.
{"formula": "Ba3ScB9O18", "space_group": "P6_3/m", "property": "phonon spectrum", "method": {"name": "harmonic phonons by finite displacements in r²SCAN", "program": "Our DFT code for the forces and phonopy 4.13 for the interpolation, with our own scripts for the force constants and sums", "known_error": "In our tests of r²SCAN, 11 of 136 crystals with a measured structure had an imaginary mode, and in 7 crystals whose lowest mode was at 20i to 73i cm⁻¹, VASP's lay within 9 cm⁻¹ of it."}, "notes": ["The force constants are from frozen waves at 4 distinct wavevectors, on a superlattice that is at least 14 Å across.", "The LO–TO splitting is from Born charges and ε∞ found by perturbation theory in our DFT code with r²SCAN.", "The zone's boundary is listed only where a wave doubles the cell.", "The dispersion's lines are in the reciprocal axes of the conventional cell, and run from Γ up to the wave that doubles the primitive cell. A point with * is interpolated, which is least sure for the lowest branches, and can make a real mode imaginary. At ζ = 0 the longitudinal modes have their shift for that direction. Only the lowest and the highest modes are listed, and … stands for the rest.", "A negative frequency is an imaginary one.", "The remaining notes are on the crystal's structure and ground state.", "The gap in r²SCAN is typically 20 to 30% too narrow, by our tests."], "caution": "Some of these results are doubtful; see the notes after them.", "structure": {"cell": {"a": 7.165, "c": 16.418}, "sites": [["Ba", "2a", 0, 0, 0.25], ["Ba", "4f", "1/3", "2/3", 0.1268], ["Sc", "2b", 0, 0, 0], ["B", "6h", 0.4947, 0.115, 0.25], ["B", "12i", 0.1691, 0.4447, 0.5787], ["O", "6h", 0.0844, 0.4163, 0.25], ["O", "6h", 0.4564, 0.2894, 0.25], ["O", "12i", 0.012, 0.2413, 0.5781], ["O", "12i", 0.1199, 0.6116, 0.5785]], "relaxed_in": "r²SCAN", "starting_structure": "a calculated one from the Materials Project"}, "values": {"has_imaginary_modes": true, "most_imaginary_frequency_cm-1": -36, "most_imaginary_at": "Γ", "highest_frequency_cm-1": 1552, "optical_frequencies_at_gamma_cm-1": [-36, 35, 42, 42, 47, 47, 70, 70, 70, 82, 82, 91, 91, 93, 97, 97, 97, 109, 109, 114, 114, 122, 123, 123, 125, 125, 134, 138, 138, 148, 165, 165, 165, 165, 166, 166, 166, 172, 176, 176, 184, 184, 184, 187, 187, 188, 188, 193, 193, 202, 206, 212, 212, 224, 224, 227, 227, 227, 229, 239, 239, 246, 246, 255, 255, 278, 296, 296, 296, 298, 298, 343, 344, 369, 399, 403, 403, 405, 405, 406, 406, 410, 410, 410, 410, 412, 412, 487, 487, 487, 487, 504, 504, 505, 505, 508, 508, 508, 508, 593, 594, 594, 596, 612, 612, 640, 640, 660, 660, 660, 660, 661, 664, 670, 671, 681, 683, 683, 683, 683, 698, 698, 698, 698, 735, 742, 752, 759, 763, 784, 785, 785, 785, 786, 787, 964, 964, 966, 966, 970, 970, 972, 972, 978, 978, 979, 979, 1115, 1115, 1116, 1116, 1125, 1125, 1216, 1216, 1227, 1227, 1230, 1230, 1250, 1250, 1259, 1259, 1269, 1269, 1399, 1399, 1400, 1400, 1403, 1403, 1406, 1406, 1430, 1430, 1431, 1431, 1503, 1510, 1525, 1540, 1545, 1552], "frequencies_at_zone_boundary_cm-1": {"M": [-34, -14, 55, 58, 70, 74, 74, 81, 81, 86, 88, 88, 89, 90, 92, 93, 106, 107, 108, 109, 111, 113, 114, 123, 126, 128, 140, 143, 148, 150, 157, 158, 158, 160, 168, 168, 171, 172, 174, 174, 175, 176, 178, 181, 182, 184, 185, 186, 186, 188, 191, 191, 193, 195, 203, 204, 215, 219, 225, 228, 236, 237, 241, 243, 244, 249, 264, 268, 271, 275, 284, 288, 306, 307, 309, 310, 339, 343, 403, 404, 405, 406, 408, 409, 412, 414, 414, 420, 420, 421, 482, 482, 488, 489, 499, 500, 506, 507, 511, 512, 520, 520, 597, 598, 599, 600, 614, 614, 634, 634, 657, 657, 659, 659, 661, 662, 663, 664, 681, 683, 683, 686, 689, 689, 697, 699, 700, 702, 731, 731, 751, 752, 784, 784, 784, 784, 786, 786, 966, 967, 969, 969, 972, 972, 976, 976, 980, 980, 982, 982, 1115, 1115, 1115, 1115, 1125, 1125, 1216, 1227, 1229, 1231, 1236, 1251, 1260, 1262, 1272, 1278, 1296, 1305, 1399, 1400, 1401, 1403, 1405, 1406, 1429, 1438, 1459, 1464, 1482, 1498, 1515, 1518, 1522, 1527, 1550, 1551], "L": [-25, -25, 59, 59, 71, 71, 79, 79, 83, 83, 87, 87, 88, 88, 94, 94, 104, 104, 111, 111, 112, 112, 119, 119, 126, 126, 143, 143, 149, 149, 156, 156, 160, 160, 169, 169, 172, 172, 172, 172, 176, 176, 181, 181, 183, 183, 184, 184, 187, 187, 192, 192, 194, 194, 204, 204, 216, 216, 228, 228, 234, 234, 243, 243, 247, 247, 266, 266, 273, 273, 287, 287, 306, 306, 309, 309, 341, 341, 404, 404, 406, 406, 408, 408, 412, 412, 418, 418, 420, 420, 482, 482, 488, 488, 500, 500, 507, 507, 511, 511, 520, 520, 597, 597, 599, 599, 614, 614, 634, 634, 658, 658, 659, 659, 660, 660, 664, 664, 682, 682, 684, 684, 690, 690, 698, 698, 700, 700, 731, 731, 751, 751, 784, 784, 784, 784, 786, 786, 967, 967, 968, 968, 973, 973, 974, 974, 981, 981, 981, 981, 1115, 1115, 1115, 1115, 1125, 1125, 1219, 1219, 1231, 1231, 1245, 1245, 1262, 1262, 1274, 1274, 1301, 1301, 1400, 1400, 1402, 1402, 1406, 1406, 1433, 1433, 1460, 1460, 1493, 1493, 1518, 1518, 1522, 1522, 1550, 1550], "A": [23, 23, 23, 23, 31, 31, 45, 45, 61, 61, 61, 61, 86, 86, 86, 86, 103, 103, 103, 103, 107, 107, 119, 119, 119, 119, 130, 130, 131, 131, 131, 131, 155, 155, 165, 165, 165, 165, 172, 172, 172, 172, 181, 181, 184, 184, 188, 188, 189, 189, 189, 189, 204, 204, 217, 217, 217, 217, 228, 228, 233, 233, 233, 233, 252, 252, 252, 252, 297, 297, 297, 297, 297, 297, 344, 344, 398, 398, 403, 403, 403, 403, 408, 408, 408, 408, 411, 411, 411, 411, 487, 487, 487, 487, 505, 505, 505, 505, 508, 508, 508, 508, 593, 593, 595, 595, 612, 612, 640, 640, 660, 660, 660, 660, 664, 664, 671, 671, 683, 683, 683, 683, 698, 698, 698, 698, 737, 737, 749, 749, 764, 764, 784, 784, 786, 786, 787, 787, 965, 965, 965, 965, 971, 971, 971, 971, 978, 978, 978, 978, 1115, 1115, 1116, 1116, 1125, 1125, 1219, 1219, 1219, 1219, 1241, 1241, 1241, 1241, 1266, 1266, 1266, 1266, 1399, 1399, 1399, 1399, 1405, 1405, 1405, 1405, 1430, 1430, 1430, 1430, 1506, 1506, 1532, 1532, 1550, 1550]}, "dispersion_cm-1": {"(ζ, 0, 0)": {"ζ = 0": [-36, 0, 0, 0, 35, 42, 42, 47, 47, 70, 70, 70, 82, 84, 91, 91, 93, 97, 97, 97, 109, 114, 114, 117, "…", 1525, 1529, 1540, 1545, 1552], "ζ = 1/4*": [-34, 14, 30, 49, 57, 64, 67, 73, 75, 80, 80, 87, 87, 91, 92, "…", 1518, 1530, 1535, 1547, 1552], "ζ = 1/2": [-34, -14, 55, 58, 70, 74, 74, 81, 81, 86, 88, 88, 89, 90, 92, "…", 1518, 1522, 1527, 1550, 1551]}, "(ζ, ζ, 0)": {"ζ = 0": [-36, 0, 0, 0, 35, 42, 42, 47, 47, 70, 70, 70, 82, 84, 91, 91, 93, 97, 97, 97, 109, 114, 114, 117, "…", 1525, 1529, 1540, 1545, 1552], "ζ = 1/3*": [-34, -18, 60, 60, 73, 73, 79, 82, 82, 85, 88, 91, 92, 92, 92, 104, 104, 104, 110, 110, 119, 119, "…", 1493, 1510, 1510, 1514, 1517, 1517, 1550, 1550], "ζ = 1/2": [-34, -14, 55, 58, 70, 74, 74, 81, 81, 86, 88, 88, 89, 90, 92, "…", 1518, 1522, 1527, 1550, 1551]}, "(0, 0, ζ)": {"ζ = 0": [0, 0, 0, 31, 35, 42, 42, 47, 47, 70, 70, 70, 81, 81, 91, 91, 93, 97, 97, 109, 109, 114, 114, 120, 122, 123, 123, "…", 1511, 1525, 1540, 1545, 1552], "ζ = 1/4*": [12, 12, 20, 33, 34, 34, 34, 54, 54, 61, 67, 67, 83, 83, 89, 89, 99, 99, 99, 106, 106, 115, 116, 116, "…", 1509, 1528, 1537, 1547, 1551], "ζ = 1/2": [23, 23, 23, 23, 31, 31, 45, 45, 61, 61, 61, 61, 86, 86, 86, 86, 103, 103, 103, 103, 107, 107, 119, 119, 119, 119, 130, 130, 131, 131, 131, 131, 155, 155, 165, 165, 165, 165, 172, 172, 172, 172, 181, 181, 184, 184, "…", 1405, 1405, 1405, 1405, 1430, 1430, 1430, 1430, 1506, 1506, 1532, 1532, 1550, 1550]}}, "density_of_states": {"bin_width_cm-1": 100, "percent_of_modes": [8, 20, 10, 3, 9, 6, 11, 6, 0, 6, 0, 3, 6, 1, 5, 4], "percent_imaginary": 0.9}, "mean_frequency_cm-1": null, "zero_point_energy_meV_per_atom": null, "vibrational_entropy_J_per_K_mol_atoms": null, "isochoric_heat_capacity_J_per_K_mol_atoms": null}, "ground_state": {"method": "r²SCAN", "program": "our DFT code", "energy_above_hull_meV_per_atom": 1, "magnetic_order": "none"}, "notes_on_the_results": {"notes": ["There are imaginary modes at 3 of the 4 wavevectors that were calculated. The lowest calculated mode is 36i cm⁻¹ at Γ. It has 83% of its kinetic energy on Ba and 14% on O, and moves the atoms mostly along c. Ba moves furthest. So the crystal would distort at 0 K, unless zero-point motion prevents it. Heat can make such a structure stable, which harmonic phonons can't show.", "The optical frequencies at Γ are without the shift of the longitudinal modes, which takes none above the highest.", "The sums over the modes don't count as values, since they need every mode to be real. With every imaginary mode, which is 0.9% of all, taken as a real one of the same size, the sums over the zone give a mean frequency of 585 cm⁻¹, a zero-point energy of 108.9 meV per atom, and at 298 K an entropy of 16.4 and a heat capacity of 14.7 J/(K·mol of atoms). The lowest gap in the spectrum runs from 426 to 482 cm⁻¹."]}, "run_times": {"this_property": ["Our DFT code, r²SCAN single point, 153 runs: from 18 s (62 atoms, 24 k-points) to 2.1 min (124 atoms, 12 k-points) on 16 vCPUs, summing to 2.3 h.", "Our DFT code, r²SCAN DFPT permittivity and Born charges with their ground state (62 atoms, 32 k-points, further k-points of its own for the field's response): 50 s on 16 vCPUs (AMD EPYC).", "phonopy, phonon spectrum and thermal properties from given force constants (62 atoms): 26 s on 4 vCPUs (AMD EPYC).", "phonopy, phonon density of states from given force constants (62 atoms): 8 s on 4 vCPUs (AMD EPYC).", "phonopy, phonon dispersion from given force constants (62 atoms): 4 s on 4 vCPUs (AMD EPYC).", "Together these used 37 vCPU-hours."]}}